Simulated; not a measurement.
{"formula": "C9H12O5", "space_group": "P-1", "property": "orbital make-up of the electronic states", "method": {"name": "r²SCAN+rVV10, with Löwdin's projections of the states", "program": "our DFT code", "known_error": "In our tests on 61 crystals, our DFT code and VASP agreed within 0.05 eV on a centre and 1 point on a share nine times in ten, but another choice of orbitals often changes a share by 10 to 60% of itself, and typically moves a centre by 0.1 eV, or by 0.3 for an early metal's d and 0.7 for a metal's p."}, "notes": ["Our DFT code projects the states on free atoms' orbitals, made orthogonal by Löwdin's method, and our own script averages over energy, so counts and shares are approximate.", "A shell's centre is the mean energy of the middle 80% of its filled states, over all its element's atoms, and its marks are the means around their 10% and 90% points. Its count includes its share of the bonds, so a formally empty shell has one too.", "What a shell has below the lowest energy that is counted, as in the 2s bands of N, O and F, is left out, so its count can be short.", "Energies are from the valence-band top, and states are counted down to −12 eV. A shell may have gaps between its marks, so its centre is a mean and needn't be a level. Weight in a distant band can pull a mark far out, and the centre too.", "The shares of the highest filled and the lowest empty state are means over any states that are degenerate with them. Those within 0.3 eV can differ, since a flatter band nearby can outweigh that state.", "The rest of the states lies in shells that aren't named, such as most elements' outer s, or in no orbital, as between the atoms.", "The remaining notes are on the crystal's structure and ground state.", "In a crystal of molecules, the gap in r²SCAN+rVV10 was typically 35 to 45% narrower than by G₀W₀ in our tests."], "structure": {"cell": {"a": 5.568, "b": 7.619, "c": 10.235, "alpha": 101.99, "beta": 96.64, "gamma": 90.94}, "sites": [["C", "2i", -0.0037, 0.1573, 0.1489], ["C", "2i", 0.1654, 0.1399, 0.8219], ["C", "2i", 0.1631, 0.7137, 0.6016], ["C", "2i", 0.1566, 0.4498, 0.1623], ["C", "2i", 0.222, 0.945, 0.8265], ["C", "2i", 0.2645, 0.0457, 0.6233], ["C", "2i", 0.305, 0.8761, 0.6842], ["C", "2i", 0.4, 0.2514, 0.8291], ["C", "2i", 0.4716, 0.1833, 0.6855], ["H", "2i", 0.0352, 0.1962, 0.8888], ["H", "2i", 0.1028, 0.5821, 0.2097], ["H", "2i", 0.2, 0.4707, 0.5067], ["H", "2i", 0.2047, 0.449, 0.0619], ["H", "2i", 0.2234, 0.0199, 0.5144], ["H", "2i", 0.3095, 0.4085, 0.2238], ["H", "2i", 0.3698, 0.9335, 0.9037], ["H", "2i", 0.3632, 0.3942, 0.8468], ["H", "2i", 0.3518, 0.876, 0.3138], ["H", "2i", 0.4708, 0.2909, 0.6299], ["H", "2i", 0.4955, 0.8454, 0.6935], ["H", "2i", 0.463, 0.7711, 0.0913], ["O", "2i", 0.0511, 0.6691, 0.8456], ["O", "2i", 0.0609, 0.1236, 0.6844], ["O", "2i", 0.0587, 0.2918, 0.4256], ["O", "2i", 0.1895, 0.0952, 0.1264], ["O", "2i", 0.2999, 0.5797, 0.5608]], "relaxed_in": "r²SCAN+rVV10", "starting_structure": "a measured one from the Crystallography Open Database"}, "values": {"filled_shells": {"C 2p": {"electrons_per_atom": 2.6, "centre_eV": -4.46, "lower_mark_eV": -8.4, "upper_mark_eV": -1.6}, "H 1s": {"electrons_per_atom": 0.7, "centre_eV": -4.78, "lower_mark_eV": -9.0, "upper_mark_eV": -1.7}, "O 2p": {"electrons_per_atom": 4.5, "centre_eV": -3.44, "lower_mark_eV": -7.7, "upper_mark_eV": -0.5}}, "shares_within_0.3_eV_of_the_valence_band_top_percent": {"O 2p": 73, "C 2p": 22, "H 1s": 2, "the rest": 3}, "shares_within_0.3_eV_of_the_conduction_band_bottom_percent": {"C 2p": 58, "O 2p": 32, "H 1s": 3, "the rest": 7}, "shares_of_the_highest_filled_state_percent": {"O 2p": 74, "C 2p": 22, "H 1s": 1, "the rest": 3}, "shares_of_the_lowest_empty_state_percent": {"C 2p": 58, "O 2p": 31, "H 1s": 3, "the rest": 7}}, "ground_state": {"method": "r²SCAN+rVV10", "program": "our DFT code", "energy_above_hull_meV_per_atom": 192, "magnetic_order": "none"}, "notes_on_the_results": {"notes": ["The remaining notes are on the crystal's structure and ground state.", "Its volume ends 8% smaller than in the measured structure from which it began. The calculation leaves out thermal and zero-point expansion."]}, "run_times": {"this_property": ["Our DFT code, r²SCAN+rVV10 single point with density of states (52 atoms, 60 k-points, 480-point k-mesh for the density of states): 93 s on 16 vCPUs (AMD EPYC)."]}}